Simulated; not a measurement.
{"formula": "SiS2", "space_group": "P2_1/c", "property": "point defect", "of": {"defect": "B on Si's site", "site": ["Si", "4e", 0.0591, 0.1406, 0.3365]}, "method": {"name": "HSE06 supercell at one k-point, with the atoms held where r²SCAN left them after a search in PBEsol, and corrected for its size", "program": "VASP 6.6.1, with our DFT code for the band gap and the permittivities, and pydefect 0.10.1 for the correction"}, "notes": ["Charges from +1 to −1 were calculated, in a supercell of 72 atoms whose images lie 10.5 Å apart. There, at one mean-value k-point, away from Γ, VASP relaxed twelve defect structures with PBEsol, and then, with r²SCAN, the best at each charge that the defect held. A relaxation stops, often at its first step in the second functional, once it is predicted to gain under 4 meV more in the first or 8 meV in the second, and that gain is counted. One that runs out of steps may have up to 50 meV left. The size correction (after Kumagai and Oba) uses a static permittivity of 5.5 to 6.4 by axis. Of three sites it is on the one that is lowest at a charge of −1, by 0.04 and 0.04 eV in PBEsol. Its other charges were started only there, and on another site its levels may differ.", "Each charge's spin was chosen at a k-point that splits degenerate levels, and in PBEsol unless another came close there, so a higher one may be the true one. Only the nearest neighbours are listed, so longer bonds may be left out.", "The remaining notes are on the crystal's structure and ground state.", "The gap in r²SCAN is typically 20 to 30% too narrow, by our tests."], "caution": "Some of these results are doubtful; see the notes after them.", "structure": {"cell": {"a": 7.39, "b": 7.52, "c": 15.081, "beta": 101.89}, "sites": [["Si", "4e", 0.0591, 0.1406, 0.3365], ["Si", "4e", 0.1966, 0.1294, 0.6645], ["Si", "4e", 0.3653, 0.1295, 0.0009], ["S", "4e", 0.0863, 0.611, 0.9036], ["S", "4e", 0.0894, 0.1276, 0.921], ["S", "4e", 0.2242, 0.6228, 0.2308], ["S", "4e", 0.2554, 0.1409, 0.2495], ["S", "4e", 0.4054, 0.1372, 0.5843], ["S", "4e", 0.4143, 0.6184, 0.5713]], "relaxed_in": "r²SCAN", "starting_structure": "a calculated one from the Materials Project"}, "values": {"host_band_gap_eV": 3.86, "stable_charges": null, "transition_levels": [{"charges": "+1/0", "above_valence_band_eV": null, "below_conduction_band_eV": null}, {"charges": "0/-1", "above_valence_band_eV": 1.03, "below_conduction_band_eV": 2.83}]}, "ground_state": {"method": "r²SCAN", "program": "our DFT code", "energy_above_hull_meV_per_atom": 18, "magnetic_order": "none"}, "notes_on_the_results": {"notes": ["VASP then ran HSE06 on three of the defect's structures and on the perfect cell, with the atoms held. Those are the states that were stable in r²SCAN or might become so, and the hybrid hasn't tested any other charge. The valence-band top is the perfect cell's highest level, moved by r²SCAN's step from its k-point to the true top, and the gap of 3.9 eV is HSE06's by our DFT code.", "The study in r²SCAN has these doubts. At a charge of +1, but for the move of the valence-band top to HSE06's, holes are bound hardly more deeply than in the perfect crystal, if at all, and may lie on the host. So that charge isn't counted. Whether a charge more positive than 0 is stable isn't known, since that turns on an energy that this method can't give. The hybrid ran only on its structures, so a level beside a charge of +1 isn't settled here either.", "As the Fermi level rises through the gap, the defect's charge seems to go from +1 to 0, then −1. (+1/0) isn't settled, and came out 0.06 eV above the valence-band top and 3.80 eV below the conduction-band bottom. (0/−1) lies 1.03 eV above the valence-band top and 2.83 eV below the conduction-band bottom.", "Counting from the valence-band top, the study from r²SCAN's energies, in the same gap, has (+1/0) at 0.32 eV; (0/−1) at 1.16 eV. Not all of that study's levels are settled.", "At a charge of −1, it has 4 S at 1.94 Å, where Si had 4 S at 2.14 Å. At a charge of 0, with one unpaired electron and 84% of the atoms' spin on two S, it has 4 S at 1.90 to 1.95 Å, where Si had 4 S at 2.14 Å. At a charge of +1, with two unpaired electrons and 67% of the atoms' spin on three S, it has 4 S at 1.90 to 1.97 Å, where Si had 4 S at 2.14 Å.", "HSE06 often makes so wide a gap too narrow, by a few tenths of an eV or, in the widest, by over 2 eV, so levels may lie further from one edge or both than is given, and one just inside the true gap may be missed.", "The remaining notes are on the crystal's structure and ground state.", "The crystal lies 18 meV per atom above another structure of this formula, one built by analogy with a form of GeS₂, in space group P2_1/c too, whose strongest bonds, judged by their lengths, form layers.", "Another structure of this formula, a measured one (COD 1010272) in space group Ibam, whose strongest bonds, judged by their lengths, form chains, lies 16 meV per atom below the crystal."], "on_the_method": {"known_error": "Only two deep acceptors' levels were checked, which were 0.06 and 0.13 eV deeper than measured."}}, "run_times": {"this_property": ["Our DFT code, r²SCAN single point (36 atoms, 12 k-points): 10 s on 4 vCPUs (AMD EPYC).", "Our DFT code, HSE06 single point with band energies (36 atoms, 9 k-points, bands at 1 k-point): 1.7 min on 32 vCPUs (AMD EPYC).", "Our DFT code, r²SCAN single point with band energies (36 atoms, 24 k-points, bands at 4 k-points): 14 s on 16 vCPUs (AMD EPYC).", "Our DFT code, r²SCAN DFPT Γ-point phonons, permittivity and Born charges with their ground state (36 atoms, 12 k-points, further k-points of its own for the field's response): 2.0 min on 16 vCPUs (AMD EPYC).", "pydefect, finite-size charge corrections, 13 runs: 2 to 3 s each on 4 vCPUs (AMD EPYC), summing to 29 s.", "Its runs, timed or not, include those on the perfect crystal, and the semilocal search for the defect's structures."]}}